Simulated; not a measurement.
{"formula": "C18H42O2OsP2", "space_group": "P-1", "property": "electric field gradients and quadrupole couplings", "method": {"name": "r²SCAN+rVV10", "program": "dft", "known_error": "These runs use's own PAW data, which differ from the ground state's."}, "notes": ["The gradients are for atoms at rest. Vzz is the tensor's principal value of largest size. A coupling is the size of eQVzz/h, for the isotope's tabulated quadrupole moment Q (Stone, IAEA, INDC(NDS)-0833, 2021). A site's number counts its element's sites in the structure's order.", "Spin–orbit coupling is left out, which can move the gradients at and beside Os. In our tests it moved some heavy elements' by next to nothing, and Bi's in Bi₂Se₃ by over half.", "We haven't compared a gradient at Os with measurement, so the known error doesn't cover it.", "Our tests had no ²H. Where water or a CH₃, NH₃ or NH₄ group turns, a measured coupling is an average, and can be far smaller.", "The remaining notes are on the crystal's structure and ground state.", "In a crystal of molecules, the gap in r²SCAN+rVV10 was typically 35 to 45% narrower than by G₀W₀ in our tests.", "With spin–orbit coupling a gap in r²SCAN+rVV10 is usually too narrow, so it needn't be nearer the real one than the gap without."], "caution": "Some of these results are doubtful; see the notes after them.", "structure": {"cell": {"a": 7.666, "b": 7.69, "c": 9.132, "alpha": 98.45, "beta": 91.36, "gamma": 100.7}, "sites": [["Os", "1a", 0, 0, 0], ["H", "2i", 0.0623, 0.4363, 0.4006], ["H", "2i", 0.0748, 0.7451, 0.4492], ["H", "2i", 0.0965, 0.0155, 0.641], ["H", "2i", 0.1337, 0.5781, 0.1802], ["H", "2i", 0.1219, 0.5758, 0.9292], ["H", "2i", 0.1572, 0.4351, 0.666], ["H", "2i", 0.1734, 0.1655, 0.4485], ["H", "2i", 0.2428, 0.4026, 0.1054], ["H", "2i", 0.267, 0.8995, 0.426], ["H", "2i", 0.2806, 0.1579, 0.2791], ["H", "2i", 0.2846, 0.712, 0.5108], ["H", "2i", 0.319, 0.407, 0.7948], ["H", "2i", 0.3354, 0.5549, 0.2645], ["H", "2i", 0.354, 0.3371, 0.4266], ["H", "2i", 0.3374, 0.8421, 0.0477], ["H", "2i", 0.374, 0.5678, 0.6754], ["H", "2i", 0.3602, 0.1083, 0.8231], ["H", "2i", 0.4106, 0.1371, 0.6386], ["H", "2i", 0.435, 0.6496, 0.0117], ["H", "2i", 0.4693, 0.956, 0.7131], ["H", "2i", 0.4798, 0.8178, 0.8992], ["C", "2i", 0.1128, 0.3558, 0.3079], ["C", "2i", 0.1882, 0.9235, 0.6524], ["C", "2i", 0.2105, 0.4803, 0.2081], ["C", "2i", 0.216, 0.6465, 0.8592], ["C", "2i", 0.2034, 0.8129, 0.5019], ["C", "2i", 0.2369, 0.2471, 0.3694], ["C", "2i", 0.2687, 0.5069, 0.7409], ["C", "2i", 0.3675, 0.038, 0.7113], ["C", "2i", 0.3762, 0.7463, 0.9601], ["P", "2i", 0.0803, 0.798, 0.7945], ["O", "2i", 0.0063, 0.1658, 0.8879]], "relaxed_in": "r²SCAN+rVV10", "starting_structure": "a measured one from the Crystallography Open Database"}, "values": {"sites": {"Os": {"Vzz_1e21_V_per_m2": 50.1, "asymmetry": 0.8, "Vzz_axis": "at 90° to its shortest bond (to O)", "isotope": "189Os", "quadrupole_coupling_size_MHz": 1043, "highest_NQR_line_MHz": 574}, "H1": {"Vzz_1e21_V_per_m2": 2.63, "asymmetry": 0.02, "isotope": "2H", "quadrupole_coupling_size_MHz": 0.182, "highest_NQR_line_MHz": 0.138}, "H2": {"Vzz_1e21_V_per_m2": 2.74, "asymmetry": 0.03, "isotope": "2H", "quadrupole_coupling_size_MHz": 0.189, "highest_NQR_line_MHz": 0.143}, "H3": {"Vzz_1e21_V_per_m2": 2.53, "asymmetry": 0.01, "isotope": "2H", "quadrupole_coupling_size_MHz": 0.175, "highest_NQR_line_MHz": 0.131}, "H4": {"Vzz_1e21_V_per_m2": 2.57, "asymmetry": 0.03, "isotope": "2H", "quadrupole_coupling_size_MHz": 0.178, "highest_NQR_line_MHz": 0.135}, "H5": {"Vzz_1e21_V_per_m2": 2.55, "asymmetry": 0.02, "isotope": "2H", "quadrupole_coupling_size_MHz": 0.176, "highest_NQR_line_MHz": 0.133}, "H6": {"Vzz_1e21_V_per_m2": 2.75, "asymmetry": 0.04, "isotope": "2H", "quadrupole_coupling_size_MHz": 0.19, "highest_NQR_line_MHz": 0.144}, "H7": {"Vzz_1e21_V_per_m2": 2.72, "asymmetry": 0.03, "isotope": "2H", "quadrupole_coupling_size_MHz": 0.188, "highest_NQR_line_MHz": 0.143}, "H8": {"Vzz_1e21_V_per_m2": 2.62, "asymmetry": 0.04, "isotope": "2H", "quadrupole_coupling_size_MHz": 0.181, "highest_NQR_line_MHz": 0.137}, "H9": {"Vzz_1e21_V_per_m2": 2.68, "asymmetry": 0.03, "isotope": "2H", "quadrupole_coupling_size_MHz": 0.185, "highest_NQR_line_MHz": 0.14}, "H10": {"Vzz_1e21_V_per_m2": 2.64, "asymmetry": 0.03, "isotope": "2H", "quadrupole_coupling_size_MHz": 0.182, "highest_NQR_line_MHz": 0.138}, "H11": {"Vzz_1e21_V_per_m2": 2.72, "asymmetry": 0.03, "isotope": "2H", "quadrupole_coupling_size_MHz": 0.188, "highest_NQR_line_MHz": 0.143}, "H12": {"Vzz_1e21_V_per_m2": 2.68, "asymmetry": 0.04, "isotope": "2H", "quadrupole_coupling_size_MHz": 0.185, "highest_NQR_line_MHz": 0.141}, "H13": {"Vzz_1e21_V_per_m2": 2.69, "asymmetry": 0.04, "isotope": "2H", "quadrupole_coupling_size_MHz": 0.186, "highest_NQR_line_MHz": 0.141}, "H14": {"Vzz_1e21_V_per_m2": 2.69, "asymmetry": 0.03, "isotope": "2H", "quadrupole_coupling_size_MHz": 0.186, "highest_NQR_line_MHz": 0.141}, "H15": {"Vzz_1e21_V_per_m2": 2.66, "asymmetry": 0.03, "isotope": "2H", "quadrupole_coupling_size_MHz": 0.184, "highest_NQR_line_MHz": 0.139}, "H16": {"Vzz_1e21_V_per_m2": 2.72, "asymmetry": 0.02, "isotope": "2H", "quadrupole_coupling_size_MHz": 0.188, "highest_NQR_line_MHz": 0.142}, "H17": {"Vzz_1e21_V_per_m2": 2.66, "asymmetry": 0.02, "isotope": "2H", "quadrupole_coupling_size_MHz": 0.184, "highest_NQR_line_MHz": 0.139}, "H18": {"Vzz_1e21_V_per_m2": 2.68, "asymmetry": 0.03, "isotope": "2H", "quadrupole_coupling_size_MHz": 0.185, "highest_NQR_line_MHz": 0.14}, "H19": {"Vzz_1e21_V_per_m2": 2.69, "asymmetry": 0.04, "isotope": "2H", "quadrupole_coupling_size_MHz": 0.186, "highest_NQR_line_MHz": 0.141}, "H20": {"Vzz_1e21_V_per_m2": 2.71, "asymmetry": 0.03, "isotope": "2H", "quadrupole_coupling_size_MHz": 0.188, "highest_NQR_line_MHz": 0.142}, "H21": {"Vzz_1e21_V_per_m2": 2.72, "asymmetry": 0.03, "isotope": "2H", "quadrupole_coupling_size_MHz": 0.188, "highest_NQR_line_MHz": 0.143}, "C1": {"Vzz_1e21_V_per_m2": 0.48, "asymmetry": 0.96}, "C2": {"Vzz_1e21_V_per_m2": 0.74, "asymmetry": 0.81}, "C3": {"Vzz_1e21_V_per_m2": 1.0, "asymmetry": 0.38}, "C4": {"Vzz_1e21_V_per_m2": 0.88, "asymmetry": 0.83}, "C5": {"Vzz_1e21_V_per_m2": 0.73, "asymmetry": 0.3}, "C6": {"Vzz_1e21_V_per_m2": 0.75, "asymmetry": 0.27}, "C7": {"Vzz_1e21_V_per_m2": 0.7, "asymmetry": 0.32}, "C8": {"Vzz_1e21_V_per_m2": 0.9, "asymmetry": 0.44}, "C9": {"Vzz_1e21_V_per_m2": 0.98, "asymmetry": 0.37}, "P": {"Vzz_1e21_V_per_m2": -7.26, "asymmetry": 0.06}, "O": {"Vzz_1e21_V_per_m2": -9.51, "asymmetry": 0.09, "isotope": "17O", "quadrupole_coupling_size_MHz": 5.88, "highest_NQR_line_MHz": 1.76}}}, "ground_state": {"method": "r²SCAN+rVV10", "program": "dft", "energy_above_hull_meV_per_atom": 116, "magnetic_order": "none"}, "notes_on_the_results": {"notes": ["By Löwdin's projections in the DFT code, Os's d orbitals hold 6.40 electrons, and dxy + dx²−y² − (dxz + dyz)/2 − dz² is −1.14, with z along the axis of Vzz. These counts move charge from anions to cations, so they compare only between sites with like neighbours, and to about 0.03 electron. A positive imbalance makes Vzz more positive, but uneven p orbitals, which aren't counted, often outweigh it.", "Where the asymmetry is near 1, Vzz's sign and axis say little."]}, "run_times": {"this_property": ["r²SCAN+rVV10 single point with electric field gradients (65 atoms, 80 k-points): 48 s on 4 vCPUs (Intel Xeon).", "r²SCAN+rVV10 single point (65 atoms, 80 k-points): 36 s on 16 vCPUs (AMD EPYC).", "Together these used 13 vCPU-minutes."]}}